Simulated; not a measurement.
{"formula": "RuRhAlSi", "space_group": "F-43m", "property": "orbital make-up of the electronic states", "method": {"name": "r²SCAN, with Löwdin's projections of the states", "program": "our DFT code", "known_error": "In our tests on 61 crystals, our DFT code and VASP agreed within 0.05 eV on a centre and 1 point on a share nine times in ten, but another choice of orbitals often changes a share by 10 to 60% of itself, and typically moves a centre by 0.1 eV, or by 0.3 for an early metal's d and 0.7 for a metal's p."}, "notes": ["Our DFT code projects the states on free atoms' orbitals, made orthogonal by Löwdin's method, and our own script averages over energy, so counts and shares are approximate.", "A shell's centre is the mean energy of the middle 80% of its filled states, over all its element's atoms, and its marks are the means around their 10% and 90% points. Its count includes its share of the bonds, so a formally empty shell has one too.", "Energies are from the Fermi level, and states are counted down to −12 eV, or −17 for Al 3p and Si 3p. A shell may have gaps between its marks, so its centre is a mean and needn't be a level. Weight in a distant band can pull a mark far out, and the centre too.", "Densities of states are of both spins, and are converged to about 5%, except beside narrow peaks and in dips. Those at the Fermi level are averaged over about 0.1 eV, so beside a steep edge they take in its tail.", "The rest of the states lies in shells that aren't named, such as most elements' outer s, or in no orbital, as between the atoms. Most metals' empty p shells aren't projected on, so their neighbours' counts and shares take in part of that weight."], "values": {"filled_shells": {"Ru 4d": {"electrons_per_atom": 7.7, "centre_eV": -3.54, "lower_mark_eV": -6.8, "upper_mark_eV": -1.8}, "Rh 4d": {"electrons_per_atom": 8.4, "centre_eV": -4.26, "lower_mark_eV": -7.0, "upper_mark_eV": -2.2}, "Al 3p": {"electrons_per_atom": 2.0, "centre_eV": -5.58, "lower_mark_eV": -10.6, "upper_mark_eV": -2.1}, "Si 3p": {"electrons_per_atom": 2.6, "centre_eV": -5.86, "lower_mark_eV": -8.5, "upper_mark_eV": -2.6}}, "states_at_the_fermi_level_per_eV_per_atom": 0.3, "mean_states_per_eV_per_atom_in_ranges_from_the_fermi_level": {"−1.5 to 0 eV": 0.16, "−0.3 to 0 eV": 0.18, "0 to 0.3 eV": 0.42, "0 to 1.5 eV": 0.55}, "shares_at_the_fermi_level_percent": {"Ru 4d": 45, "Rh 4d": 29, "Si 3p": 7, "Al 3p": 5, "the rest": 14}, "states_at_the_fermi_level_per_eV_per_atom_of_its_element": {"Ru 4d": 0.53, "Rh 4d": 0.34, "Al 3p": 0.063, "Si 3p": 0.082}}, "structure": {"cell": {"a": 5.882}, "sites": [["Ru", "4a", 0, 0, 0], ["Rh", "4b", 0.5, 0.5, 0.5], ["Al", "4c", 0.25, 0.25, 0.25], ["Si", "4d", 0.75, 0.75, 0.75]], "relaxed_in": "r²SCAN", "starting_structure": "a calculated one from the Alexandria database"}, "ground_state": {"method": "r²SCAN", "program": "our DFT code", "energy_above_hull_meV_per_atom": 70, "magnetic_order": "none"}, "notes_on_the_results": {"notes": ["Within 1.5 eV of the Fermi level the density of states, per eV and atom and averaged over about 0.1 eV, is highest (1.02) at +0.50 eV. It stays above half of that from +0.33 to +0.97 eV. Within 1.5 eV of the Fermi level it is lowest (0.11) at −0.35 eV."]}, "run_times": {"this_property": ["Our DFT code, r²SCAN single point with density of states (4 atoms, 11×11×11 k-mesh, 19×19×19 k-mesh for the density of states): 17 s on 4 vCPUs (AMD EPYC)."]}}